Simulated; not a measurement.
{"formula": "C10H13N3O3", "space_group": "P-1", "property": "relaxed structure and formation energy", "method": {"name": "r²SCAN+rVV10", "program": "dft", "known_error": "On molecular and organic crystals with hydrogen in our tests, none with a Hubbard U, it put 14 formation energies 0.1 eV per atom below their measured enthalpies, and made volumes 5% too small, on average. Its competing phases and elements may have used any of our builds. Put on one zero, their energies agreed within 0.13 meV per atom in nine of ten, but about one magnetic run in fifty ended in another state."}, "notes": ["The hull is built from a list of measured and predicted phases of these elements, in the same method. Most of those were relaxed by a learned potential and then loosely by DFT, which in a few left the potential's cell as it was.", "The formation energy leaves out zero-point energy, which matters with so much hydrogen, and in our tests those of compounds rich in N–H bonds lay 0.06 to 0.19 eV per atom below their measured enthalpies.", "The cohesive energy is relative to free atoms, and not to free molecules.", "An organic compound can lie far above the hull and still keep, since its bonds change only over high barriers.", "The groups are judged by their atoms' distances, and leave out bonds to metals.", "A label such as C1 counts that element's sites, in the structure's order.", "The formation energy is relative to graphite, H₂ molecules, O₂ molecules and N₂ molecules.", "Our list of phases has no other structure of this formula, so none was compared."], "caution": "Some of these results are doubtful; see the notes after them.", "values": {"formation_energy_eV_per_atom": -0.209, "energy_above_hull_meV_per_atom": 255, "cohesive_energy_eV_per_atom": 4.71, "band_gap_eV": 1.77, "gap_is_direct": false, "least_direct_gap_eV": 1.89, "density_g_per_cm3": 1.51, "volume_Å3_per_atom": 8.48, "magnetic_order": "none", "covalent_groups_of_non_metals_per_formula_unit": {"C10H13N3O3": 1}, "dimensions_of_bonding": 0, "is_polar": false, "nearest_neighbours_Å": {"H–N": 1.02, "C–H": 1.08, "C–O": 1.24, "O–N": 1.25, "C–N": 1.34}, "neighbours": {"C1 and C10": "2 H at 1.09 Å (107 to 108° apart), 1 N at 1.44 Å and 1 C at 1.53 Å (N–C–C 111 to 112°)", "C2, C4, C5 and C8": "1 H at 1.08 to 1.09 Å and 2 C at 1.37 to 1.42 Å (C–C–C 120 to 121°)", "C3 and C7": "2 C at 1.40 to 1.42 Å and 1 N at 1.34 to 1.41 Å", "C6": "1 O at 1.24 Å, 1 N at 1.34 Å (O–C–N 122°) and 1 C at 1.50 Å", "C9": "3 H at 1.09 Å and 1 C at 1.50 Å", "H1, H2, H3, H5, H6, H7, H9, H10, H11, H12 and H13": "1 C at 1.08 to 1.09 Å", "H4": "1 N at 1.02 Å, facing 1 O at 2.01 Å (N–H···O 165°)", "H8": "1 N at 1.03 Å, facing 1 O at 1.79 Å (N–H···O 175°)", "O1 and O2": "1 N at 1.25 Å", "O3": "1 C at 1.24 Å", "N1 and N3": "1 H at 1.02 to 1.03 Å and 2 C at 1.34 to 1.44 Å (C–N–C 121 to 124°)", "N2": "2 O at 1.25 Å (121° apart) and 1 C at 1.41 Å"}, "lowest_mixture_of_other_formulas": [{"formula": "NH3·H2O", "space_group": "Pbca", "share_of_atoms": 0.483, "formation_energy_eV_per_atom": -0.675}, {"formula": "C", "share_of_atoms": 0.328}, {"formula": "NH4CH2O2N", "space_group": "Ibam", "share_of_atoms": 0.19, "formation_energy_eV_per_atom": -0.731, "structure_is_from": "the Materials Project"}], "energy_above_that_mixture_meV_per_atom": 255}, "structure": {"cell": {"a": 6.382, "b": 6.811, "c": 11.317, "alpha": 88.72, "beta": 89.57, "gamma": 88.61}, "sites": [["C", "2i", 0.1523, 0.2109, 0.1716], ["C", "2i", 0.225, 0.4906, 0.6323], ["C", "2i", 0.2354, 0.2929, 0.6705], ["C", "2i", 0.2414, 0.5363, 0.5145], ["C", "2i", 0.2586, 0.1426, 0.5886], ["C", "2i", 0.2568, 0.8752, 0.1299], ["C", "2i", 0.2702, 0.3865, 0.4302], ["C", "2i", 0.2746, 0.1873, 0.47], ["C", "2i", 0.306, 0.7266, 0.0372], ["C", "2i", 0.3473, 0.3006, 0.2245], ["H", "2i", 0.0566, 0.1476, 0.2426], ["H", "2i", 0.0584, 0.3237, 0.1252], ["H", "2i", 0.1979, 0.6057, 0.0476], ["H", "2i", 0.2103, 0.0861, 0.0019], ["H", "2i", 0.2059, 0.6039, 0.6973], ["H", "2i", 0.2349, 0.6879, 0.483], ["H", "2i", 0.2627, -0.0085, 0.6202], ["H", "2i", 0.2845, 0.5842, 0.2916], ["H", "2i", 0.2927, 0.7881, 0.948], ["H", "2i", 0.2886, 0.0698, 0.4071], ["H", "2i", 0.4343, 0.3792, 0.1559], ["H", "2i", 0.4504, 0.1825, 0.2589], ["H", "2i", 0.4652, 0.6682, 0.0506], ["O", "2i", 0.1937, 0.3789, 0.8643], ["O", "2i", 0.2468, 0.0707, 0.8256], ["O", "2i", 0.259, 0.8317, 0.2372], ["N", "2i", 0.2079, 0.0573, 0.0905], ["N", "2i", 0.2242, 0.2456, 0.7919], ["N", "2i", 0.2948, 0.4378, 0.316]], "relaxed_in": "r²SCAN+rVV10", "before_relaxation": {"source": "a measured one from the Crystallography Open Database", "space_group": "P-1", "cell": {"a": 6.731, "b": 6.882, "c": 11.508, "alpha": 88.62, "beta": 89.99, "gamma": 88.11}, "sites": [["C", "2i", 0.1583, 0.2081, 0.18], ["C", "2i", 0.228, 0.4862, 0.6307], ["C", "2i", 0.2354, 0.2926, 0.6699], ["C", "2i", 0.2437, 0.5289, 0.5156], ["C", "2i", 0.2564, 0.1444, 0.5915], ["C", "2i", 0.2556, 0.8751, 0.1317], ["C", "2i", 0.2697, 0.3811, 0.4343], ["C", "2i", 0.2717, 0.1863, 0.475], ["C", "2i", 0.2968, 0.7343, 0.0379], ["C", "2i", 0.3419, 0.291, 0.231], ["H", "2i", 0.078, 0.1534, 0.2418], ["H", "2i", 0.0801, 0.3112, 0.1411], ["H", "2i", 0.2053, 0.6304, 0.044], ["H", "2i", 0.2109, 0.0875, 0.0243], ["H", "2i", 0.2124, 0.5858, 0.6836], ["H", "2i", 0.2372, 0.6582, 0.49], ["H", "2i", 0.26, 0.0156, 0.618], ["H", "2i", 0.2756, 0.55, 0.3009], ["H", "2i", 0.2812, 0.7994, 0.9635], ["H", "2i", 0.2835, 0.0858, 0.4225], ["H", "2i", 0.4163, 0.3556, 0.1699], ["H", "2i", 0.4258, 0.1862, 0.2637], ["H", "2i", 0.4304, 0.6822, 0.0455], ["O", "2i", 0.2031, 0.3812, 0.8607], ["O", "2i", 0.2411, 0.0762, 0.8245], ["O", "2i", 0.2608, 0.8269, 0.235], ["N", "2i", 0.2099, 0.0578, 0.0973], ["N", "2i", 0.2266, 0.2486, 0.7907], ["N", "2i", 0.2919, 0.4295, 0.3213]]}}, "measured": ["Measured at an unlisted temperature: a = 6.731 Å, b = 6.882 Å, c = 11.508 Å, α = 88.62°, β = 89.99° and γ = 88.11° (Wang et al., Acta Crystallographica E, 2004; COD 2204305). The relaxed volume is 7.7% smaller. In the measured cell, the relaxed fractional coordinates put every atom but H within 0.11 Å of its measured place, and every H within 0.27 Å. A measured place of H is often rough, above all where it was found with X-rays, which hardly see H and put it too near the atom that it is bonded to."], "notes_on_the_results": {"notes": ["DFT reaches this structure both by itself and after a learned potential has taken the relaxation's first steps. No distortion of lower symmetry was looked for, except any that an order of spins or orbitals brings, so the crystal may be unstable against one.", "Its volume ends 8% smaller than in the measured structure from which it began. The calculation leaves out thermal and zero-point expansion.", "The strongest bonds, judged by their lengths, form separate C₁₀H₁₃O₃N₃ groups, and the shortest contact between those is H–O at 1.79 Å. Between atoms other than H it is O–N at 2.81 Å.", "No moments survive from a start with parallel spins.", "The band gap is indirect, from the zone-boundary point k = (0, 0, 0.5) to the zone-boundary point k = (0.5, 0.5, 0.5). The least direct gap lies at the zone-boundary point k = (0, 0, 0.5). Here k is in the reciprocal axes of the conventional cell.", "In our tests on crystals of molecules, so narrow a gap in r²SCAN+rVV10 was typically 25 to 40% narrower than HSE06's, which may itself be too narrow."]}, "run_times": {"relaxation_and_ground_state": ["The learned potential PET-MAD, first guess at the structure, which DFT may not use (58 atoms): 54 s on 4 vCPUs (AMD EPYC).", "r²SCAN+rVV10 single point, 2 runs (58 atoms, spin-polarised): 13 s (16 k-points) and 23 s (18 k-points) on 16 vCPUs (Intel Xeon).", "r²SCAN+rVV10 relaxation, 4 runs (58 atoms): from 13 s (18 k-points, 2 steps) to 36 s (16 k-points, 13 steps) on 16 vCPUs (Intel Xeon), summing to 91 s.", "r²SCAN+rVV10 single point with band energies, 2 runs (58 atoms, 18 k-points): 17 s (bands at 45 k-points) and 30 s (bands at 107 k-points) on 16 vCPUs (Intel Xeon).", "Together these used 50 vCPU-minutes."]}}